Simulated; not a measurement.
{"material": "amorphous SiO₂/largely crystalline HfO₂ with an oxide layer of 75% Pb and 25% Ta", "family": "dipole layers between amorphous silica and largely crystalline hafnia", "design": {"dopant": "Pb", "codopant": "Ta", "share": 25}, "added_cations_1e14_per_cm2": {"Pb": 5.44, "Ta": 1.81}, "method": "Learned potentials made this structure. NEP89 quenched the two films, and PET-MAD relaxed them, and then, with every mass set to 25 u, melted the middle of the stack at 5000 K, held it at 3200 K for 4.5 ps, cooled it to 1400 K in 9 ps and then to 100 K, and relaxed it. r²SCAN at 500 eV (PAW, Γ point, dipole correction) then relaxed it for up to 12 steps, towards 0.12 eV/Å. Atoms tagged 0 stayed where the potentials put them, and those tagged 2 moved as one body. The undoped stacks' and crystalline oxides' values were calculated beforehand in the DFT code, with the same PAW files. A threshold shift is the vacuum step of a blank, which is the same stack with a layer of HfO₂, less this stack's.", "check_against_measurements": "This method missed its check: for six elements, differences between mean shifts were 0.32 V off, where 0.25 was allowed and predicting no change gives 0.44. That supports a large change's direction, and not its size. The other quantities are unchecked. No measured shift was compared for Pb.", "limits": "There is no silicon channel, gate metal or fixed charge, and the layer was put at the interface by hand. The potentials have no explicit long-range electrostatics. PET-MAD's energies favour large dipoles more than r²SCAN's do, so it probably exaggerates differences between layers. The slab's free faces can set its gap. The melt's height is fixed by an assumed volume for each oxide, which the added thickness mostly repeats.", "note": "This is one small glass. Its step scatters from glass to glass by 0.6 to 1.2 V, depending on the layer, so only the mean of many is a prediction. A state's shares are as the DFT code divides it among the atoms, and another division would give other shares.", "zero_of_the_shifts": "The blank only adds HfO₂ to HfO₂, which should shift nothing, yet its vacuum step lies 0.26 ± 0.05 V from that of the stack with no layer, for an unknown cause. So the zero of these shifts is unsure by about that much, and those from the blank were mostly more negative than the measured ones.", "threshold_shift_of_all_cells_V": {"mean": -0.718, "standard_error": 0.073, "cells": 128, "mean_from_the_stack_with_no_layer": -0.453}, "r2SCAN": {"vacuum_step_hafnia_less_silica_eV": -0.216, "slab_gap_eV": 3.342, "highest_filled_state_shares": {"Si": 0.0, "O": 0.95, "Hf": 0.05, "Pb": 0.0, "Ta": 0.0}, "lowest_empty_state_shares": {"Si": 0.01, "O": 0.39, "Hf": 0.07, "Pb": 0.47, "Ta": 0.06}, "threshold_shift_V": -1.636, "largest_force_left_eV_per_angstrom": 0.109, "dopants": {"Pb": {"effective_coordination_number": 3.4, "oxygen_bond_angstrom": 2.374, "share_of_its_oxygens_on_Si": 0.38, "share_of_its_oxygens_on_Hf": 0.71}, "Ta": {"effective_coordination_number": 4.28, "oxygen_bond_angstrom": 1.883, "share_of_its_oxygens_on_Si": 0.25, "share_of_its_oxygens_on_Hf": 0.38}}, "Si_O_Si_bridges": 44, "oxygens_on_one_Si": 8, "O_O_bonds": 0}, "structure_from_the_learned_potentials": {"cell_angstrom": [10.5, 10.5, 30.0], "elements": "Si Si Si O O O O O Si O O O O O O O O O Si O Si O O O Si O O O O O Si O Si O O Si Si O Si Si Si O O O Si O O O Si O O Si O Si Si O O O O O O O O Si O O O Si Si O Si Si Hf O O Hf Hf O Hf O O O O O O Hf O Hf O Hf Hf O O Hf Hf O O O O Hf O O Hf O O O O Hf Hf Hf O Hf O O O O O Hf O O O O O Hf O Hf Hf O Hf O O O Hf O Hf O O O O O Hf O O O Pb O Pb O O O Pb Pb Pb O O O Pb Ta Ta O O O O", "tags": "1010001100100101101101001010101101011000111101100110110100011001010110001221222122211212222212121222111211211122111121211121212211112222212111211111111111111111111", "positions_angstrom": [[5.74, 8.235, 11.582], [5.356, 6.507, 6.023], [5.384, 1.883, 9.36], [4.18, 5.397, 5.862], [1.628, 4.806, 5.79], [1.114, 8.47, 7.957], [4.566, 2.986, 10.184], [5.77, 9.681, 12.329], [8.049, 5.33, 6.234], [6.78, 2.412, 8.687], [8.67, 8.316, 17.052], [6.089, 2.103, 6.17], [2.906, 4.525, 8.086], [3.704, 0.836, 12.214], [0.042, 10.028, 6.158], [1.037, 0.231, 12.503], [5.941, 4.266, 12.094], [6.75, 5.894, 5.429], [2.905, 5.606, 9.315], [7.252, 7.683, 11.764], [1.043, 8.726, 6.364], [5.404, 8.133, 9.99], [2.514, 9.02, 5.805], [9.442, 9.755, 8.491], [0.778, 1.618, 9.634], [4.476, 9.098, 7.709], [4.534, 5.168, 14.183], [7.927, 3.803, 6.743], [2.791, 8.945, 11.666], [8.487, 1.21, 6.94], [0.346, 4.512, 10.506], [2.075, 0.763, 10.166], [0.017, 8.71, 9.114], [10.388, 4.226, 12.017], [3.513, 2.834, 6.149], [2.431, 0.045, 11.626], [10.282, 10.34, 11.532], [0.571, 7.324, 5.704], [4.574, 1.642, 6.522], [4.758, 7.742, 8.543], [5.327, 0.709, 12.072], [10.001, 1.168, 10.612], [5.797, 0.827, 10.497], [8.93, 9.826, 12.232], [0.358, 5.767, 6.143], [0.982, 3.179, 9.844], [0.45, 9.237, 10.549], [5.62, 6.753, 7.605], [9.351, 6.058, 8.669], [1.497, 5.619, 10.154], [9.366, 4.874, 9.788], [4.083, 9.208, 6.128], [4.122, 5.417, 10.377], [3.01, 4.996, 13.607], [9.804, 0.37, 7.362], [9.62, 7.418, 9.436], [4.896, 7.964, 5.403], [0.142, 5.61, 7.764], [4.504, 1.344, 8.127], [9.83, 7.322, 12.34], [4.68, 7.444, 12.534], [0.369, 1.413, 8.066], [4.37, 0.25, 5.704], [4.526, 4.156, 11.297], [9.456, 5.36, 5.408], [2.408, 6.435, 13.009], [3.315, 7.041, 8.709], [3.14, 7.921, 12.908], [8.562, 8.222, 12.549], [8.207, 6.273, 7.555], [3.06, 4.377, 6.462], [7.349, 2.369, 7.151], [4.718, 5.312, 20.488], [9.934, 5.181, 24.54], [6.437, 7.988, 24.596], [8.298, 10.311, 20.512], [1.187, 9.139, 24.165], [9.936, 10.431, 24.542], [8.184, 3.888, 24.169], [6.023, 1.774, 13.039], [1.186, 7.669, 22.774], [1.184, 5.145, 22.582], [2.934, 5.181, 24.536], [6.692, 3.007, 17.499], [2.616, 3.52, 17.506], [2.936, 1.305, 23.066], [9.464, 2.694, 17.046], [8.188, 9.138, 24.169], [6.432, 2.738, 24.597], [6.435, 1.302, 23.071], [1.185, 3.889, 24.164], [8.183, 2.417, 22.783], [8.306, 5.999, 18.545], [2.936, 6.555, 23.066], [7.99, 5.235, 20.468], [4.694, 10.394, 22.584], [8.446, 3.556, 19.333], [2.936, 7.991, 24.592], [4.691, 5.145, 22.584], [4.686, 3.889, 24.166], [6.449, 6.461, 20.926], [2.978, 6.447, 20.908], [9.935, 2.038, 18.915], [8.186, 7.668, 22.78], [1.144, 1.045, 18.63], [0.73, 3.407, 19.715], [8.185, 5.142, 22.586], [1.641, 5.178, 16.699], [1.358, 5.213, 20.419], [9.882, 7.406, 18.503], [4.688, 7.669, 22.778], [9.933, 1.303, 23.069], [2.827, 1.146, 20.875], [3.703, 5.612, 16.641], [9.238, 8.672, 19.867], [9.921, 6.055, 20.807], [8.185, 10.393, 22.586], [4.691, 3.893, 17.196], [6.435, 5.179, 24.543], [9.837, 1.006, 20.848], [0.789, 8.673, 17.695], [8.146, 0.43, 15.543], [1.184, 10.394, 22.582], [8.242, 4.406, 17.229], [9.939, 7.99, 24.592], [2.606, 2.34, 19.302], [4.689, 9.139, 24.167], [1.183, 2.418, 22.775], [6.573, 2.357, 19.438], [6.59, 4.888, 15.861], [4.606, 2.111, 18.574], [0.26, 9.733, 15.23], [6.437, 6.552, 23.07], [4.686, 2.419, 22.777], [9.935, 6.554, 23.068], [6.436, 10.429, 24.545], [2.937, 10.431, 24.535], [3.13, 4.004, 20.336], [2.934, 2.741, 24.59], [5.308, 5.12, 18.64], [6.004, 3.597, 14.16], [6.328, 3.861, 20.726], [9.936, 2.74, 24.594], [1.907, 4.489, 14.675], [9.717, 2.104, 14.937], [8.184, 8.264, 14.166], [5.249, 6.783, 15.642], [2.911, 8.696, 14.296], [1.644, 7.025, 15.877], [10.021, 5.176, 16.512], [8.087, 3.124, 11.674], [10.256, 5.697, 13.791], [5.174, 0.622, 16.57], [8.132, 0.929, 18.851], [3.292, 3.953, 12.364], [8.036, 3.429, 13.97], [1.63, 9.832, 20.349], [8.952, 9.304, 15.54], [1.823, 8.862, 16.091], [6.576, 0.92, 20.88], [3.267, 9.79, 16.792], [4.855, 2.626, 15.505], [1.06, 6.075, 18.604]]}, "structure_after_r2SCAN": {"cell_angstrom": [10.5, 10.5, 30.0], "elements": "Si Si Si O O O O O Si O O O O O O O O O Si O Si O O O Si O O O O O Si O Si O O Si Si O Si Si Si O O O Si O O O Si O O Si O Si Si O O O O O O O O Si O O O Si Si O Si Si Hf O O Hf Hf O Hf O O O O O O Hf O Hf O Hf Hf O O Hf Hf O O O O Hf O O Hf O O O O Hf Hf Hf O Hf O O O O O Hf O O O O O Hf O Hf Hf O Hf O O O Hf O Hf O O O O O Hf O O O Pb O Pb O O O Pb Pb Pb O O O Pb Ta Ta O O O O", "tags": "1010001100100101101101001010101101011000111101100110110100011001010110001221222122211212222212121222111211211122111121211121212211112222212111211111111111111111111", "positions_angstrom": [[5.852, 8.2, 11.542], [5.356, 6.507, 6.023], [5.407, 1.843, 9.352], [4.18, 5.397, 5.862], [1.628, 4.806, 5.79], [1.114, 8.47, 7.957], [4.612, 2.931, 10.201], [5.903, 9.641, 12.298], [8.049, 5.33, 6.234], [6.78, 2.412, 8.687], [8.75, 8.012, 16.996], [6.089, 2.103, 6.17], [2.906, 4.525, 8.086], [3.808, 0.772, 12.178], [0.042, 10.028, 6.158], [1.156, 0.174, 12.484], [6.042, 4.255, 12.036], [6.75, 5.894, 5.429], [2.939, 5.596, 9.319], [7.369, 7.651, 11.666], [1.043, 8.726, 6.364], [5.453, 8.121, 9.961], [2.514, 9.02, 5.805], [9.442, 9.755, 8.491], [0.823, 1.597, 9.632], [4.476, 9.098, 7.709], [4.656, 5.128, 14.148], [7.927, 3.803, 6.743], [2.891, 8.895, 11.588], [8.487, 1.21, 6.94], [0.381, 4.496, 10.496], [2.137, 0.745, 10.139], [0.017, 8.71, 9.114], [10.446, 4.166, 12.0], [3.513, 2.834, 6.149], [2.53, -0.005, 11.583], [10.378, 10.287, 11.549], [0.571, 7.324, 5.704], [4.574, 1.642, 6.522], [4.758, 7.742, 8.543], [5.43, 0.652, 12.012], [10.074, 1.121, 10.638], [5.837, 0.732, 10.42], [9.054, 9.736, 12.267], [0.358, 5.767, 6.143], [1.001, 3.164, 9.813], [0.516, 9.202, 10.532], [5.62, 6.753, 7.605], [9.351, 6.058, 8.669], [1.54, 5.597, 10.161], [9.398, 4.874, 9.787], [4.083, 9.208, 6.128], [4.195, 5.385, 10.33], [3.132, 4.964, 13.571], [9.804, 0.37, 7.362], [9.613, 7.423, 9.426], [4.896, 7.964, 5.403], [0.142, 5.61, 7.764], [4.504, 1.344, 8.127], [9.927, 7.207, 12.3], [4.796, 7.413, 12.489], [0.369, 1.413, 8.066], [4.37, 0.25, 5.704], [4.618, 4.138, 11.267], [9.456, 5.36, 5.408], [2.536, 6.388, 12.957], [3.315, 7.041, 8.709], [3.252, 7.877, 12.844], [8.668, 8.117, 12.521], [8.207, 6.273, 7.555], [3.06, 4.377, 6.462], [7.349, 2.369, 7.151], [4.918, 5.034, 20.408], [10.15, 4.864, 24.453], [6.653, 7.671, 24.508], [8.492, 10.033, 20.424], [1.403, 8.822, 24.077], [10.152, 10.114, 24.454], [8.4, 3.571, 24.082], [6.153, 1.744, 12.922], [1.402, 7.352, 22.686], [1.4, 4.828, 22.495], [3.15, 4.864, 24.448], [6.872, 2.772, 17.396], [2.786, 3.29, 17.413], [3.152, 0.988, 22.978], [9.66, 2.499, 16.938], [8.403, 8.821, 24.081], [6.648, 2.421, 24.509], [6.65, 0.985, 22.984], [1.401, 3.572, 24.076], [8.399, 2.1, 22.695], [8.453, 5.729, 18.499], [3.152, 6.238, 22.978], [8.186, 4.929, 20.402], [4.91, 10.077, 22.496], [8.636, 3.274, 19.235], [3.152, 7.674, 24.504], [4.907, 4.828, 22.497], [4.902, 3.572, 24.079], [6.658, 6.155, 20.851], [3.181, 6.156, 20.82], [10.123, 1.776, 18.816], [8.402, 7.351, 22.692], [1.321, 0.795, 18.476], [0.925, 3.131, 19.627], [8.4, 4.825, 22.498], [1.83, 4.992, 16.669], [1.562, 4.934, 20.346], [10.03, 7.118, 18.42], [4.904, 7.352, 22.69], [10.149, 0.986, 22.981], [3.017, 0.864, 20.752], [3.878, 5.386, 16.63], [9.398, 8.386, 19.773], [10.124, 5.758, 20.725], [8.4, 10.076, 22.499], [4.865, 3.668, 17.152], [6.651, 4.862, 24.455], [10.051, 0.711, 20.733], [0.87, 8.448, 17.598], [8.242, 0.196, 15.552], [1.4, 10.077, 22.494], [8.41, 4.194, 17.152], [10.154, 7.673, 24.504], [2.781, 2.066, 19.193], [4.905, 8.822, 24.079], [1.399, 2.101, 22.687], [6.78, 2.062, 19.329], [6.736, 4.744, 15.812], [4.794, 1.84, 18.444], [0.335, 9.477, 15.154], [6.653, 6.235, 22.982], [4.902, 2.102, 22.689], [10.15, 6.237, 22.98], [6.652, 10.112, 24.457], [3.153, 10.114, 24.447], [3.337, 3.726, 20.215], [3.149, 2.424, 24.502], [5.515, 4.914, 18.554], [6.127, 3.557, 14.1], [6.514, 3.56, 20.605], [10.152, 2.423, 24.506], [2.022, 4.412, 14.607], [9.773, 1.838, 14.844], [8.232, 8.091, 14.119], [5.383, 6.659, 15.728], [2.984, 8.671, 14.208], [1.942, 6.855, 15.841], [10.179, 5.055, 16.481], [8.173, 3.059, 11.632], [10.365, 5.592, 13.8], [5.325, 0.444, 16.415], [8.336, 0.65, 18.748], [3.4, 3.917, 12.333], [8.156, 3.332, 13.928], [1.786, 9.572, 20.229], [9.044, 9.063, 15.529], [1.96, 8.694, 16.042], [6.786, 0.646, 20.785], [3.406, 9.591, 16.762], [5.015, 2.508, 15.394], [1.261, 5.84, 18.541]]}, "run_times": ["melt and quench of 2 cells with the learned potential PET-MAD, 64 runs (163 atoms): 2,686 to 6,185 s each on 4 vCPUs (AMD EPYC).", "r²SCAN relaxation, 128 runs (163 atoms): 104 to 767 s each on 16 vCPUs (AMD EPYC, Intel Xeon).", "HSE06 single point, 4 runs (163 atoms): 394 to 766 s each on 16 vCPUs (AMD EPYC, Intel Xeon)."]}